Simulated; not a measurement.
{"step": "As• + H₂ → As–H + H", "site": "a dangling bond on As, backed by three Ga", "place": "1.2 Å into the GaAs from interface 2, the lower (110) face of GaAs under HfO₂", "stack": "HfO₂ on GaAs(110)", "series": ["a molecule that passivates one dangling bond and frees an H atom (at H110, a dangling bond on As, backed by three Ga) in a stack of HfO₂ on GaAs(110), by the molecule", "the step X• + H₂ → X–H + H (X is the site's own atom), at the dangling bonds in a stack of HfO₂ on GaAs(110)"], "model": "The clean cell has 217 atoms and is 11.3 × 12.0 Å in the plane. It repeats 16 Å of GaAs and 11 Å of amorphous HfO₂, with no vacuum. The cell is a periodic stack of 16 Å of GaAs(110), at its own r²SCAN lattice in the plane, and 11 Å of amorphous HfO₂, of about 9.7 g/cm³. The channel's two faces have 10 As–Hf, 10 Ga–O, 2 Ga–H and 2 As–H bonds. The film has just enough oxygen to close every shell. The learned potentials NEP89 and PET-MAD melted the film and cooled it over about 160 ps, with restraints that kept the faces' chosen bonds, the layers and a small dipole, and kept it from crystallising. It was chosen from several such quenches for a clean gap and a weak field in the channel, in r²SCAN. r²SCAN made and undid 12 defects in it, to let it settle, and relaxed its atoms and its period. A real interface has many local structures, and this is only one model. Its faces' As was allowed to bond to the film's metal but not to O, which sets a large dipole. One As atom there is threefold. In HSE06 the film's bands, and probably its defects' levels with them, lie 1.1 eV lower against the channel than on a cation-terminated (001) face, and the barrier for electrons is 1.0 eV in place of 2.1.", "method": "Plane-wave PAW DFT in our DFT code, with waves that fade out about a cutoff of 510 eV and end at 561, the one k-point (¼, ¼, ¼) and 0.01 eV of Gaussian smearing. A model of springs sketched routes for this step, with its possible partners and the sides from which they meet. PET-MAD and another learned potential followed those, and proposed 2 routes. The meta-GGA r²SCAN took a single point at each one's top, and relaxed the ends of the lowest 1, with all atoms free in a fixed lattice. It ran a climbing-image nudged elastic band of five inner images on 1 of them. The screened hybrid HSE06 then relaxed that route's ends and band again. The values in the double range-separated hybrid HISS and the long-range corrected hybrid LC-ωPBE are single points on HSE06's structures. The values in r²SCAN+rVV10 and the GGA RPBE are single points on r²SCAN's structures. The periodic images of each stage's fitted dipole are removed by this study's own model of layered dielectrics. Every functional's start, top and end were solved with a search for lower electronic states. This is one step at one site of one model, and another mechanism can be lower. The energies have no vibrations, tunnelling or temperature.", "known_errors": "Against 10 measured activation energies of H₂'s reaction with dangling bonds and of the H's loss, with zero-point terms, HSE06 was 0.35 eV off on average (16% of their size). That missed our marks, but beat predicting no change between like cases. The others' mean misses were: HISS 0.36 eV (17%), r²SCAN 0.39 eV (18%). At the Si and Ge of a channel, its barriers counted from H₂ in the gas were on average 0.33 eV too low (21%), and its energies to free an H atom 0.48 eV too high (18%). Some of the measured barriers count from H₂ dissolved in the oxide, which could move that first error by 0.1 eV (6%) either way. Those are all in Si, SiGe, SiC or SiO₂, and no other material's, passivant's or step's energy was checked. In 162 cases drawn at random, a wider search from another seed found a top over 0.1 eV lower in r²SCAN for 11, by up to 1.05 eV (65% of its barrier). In 124 cases, VASP's r²SCAN barrier on the same structures differed by 0.01 eV on average (0.9%). A site alone was relaxed once from the clean stack's structure, with no search for lower forms. ", "notes": ["In HSE06 and r²SCAN the H that is given off ends bonded to As9, and not as a free atom."], "conventions": "The reaction energy is the end's less the start's. Each is this route's own local minimum, with the reactants or the products side by side, and their lowest form can lie well under it. Atoms keep their numbers in the clean stack, but for added ones and the site's own H, which follow those, and z runs across the layers. Each near atom is given in one periodic image, so a bond may cross the cell's edge. An IAO charge is an atom's charge in our DFT code's intrinsic atomic orbitals.", "bonds_in_HSE06": {"broken": ["H218–H219"], "formed": ["As9–H219", "As12–H218"]}, "reverse_barrier_eV": {"HSE06": 0.88, "HISS": 1.08, "LC-ωPBE": 1.35, "r²SCAN": 0.79, "r²SCAN+rVV10": 0.77, "RPBE": 0.56}, "reaction_energy_between_the_separated_parts_eV": {"HSE06": 1.53, "HISS": 1.45, "LC-ωPBE": 1.37, "r²SCAN": 1.67, "r²SCAN+rVV10": 1.64, "RPBE": 1.89}, "agreement_of_the_functionals": {"spread_of_the_barrier": "0.45 eV, or 58% of HSE06's barrier", "all_give_the_reaction_energy_one_sign": false}, "paths": {"HSE06": {"distance_along_it_angstrom": [0.0, 1.4, 2.73, 3.92, 5.02, 6.24, 7.24], "uncorrected_energy_eV": [0.0, 0.06, 0.13, 0.05, 0.77, 0.15, -0.11], "lengths_angstrom": {"As9–H219": [3.03, 2.54, 2.39, 2.48, 1.71, 1.52, 1.51], "As12–H218": [4.02, 3.24, 2.49, 2.47, 1.65, 1.5, 1.5], "H218–H219": [0.75, 0.75, 0.75, 0.75, 1.28, 2.81, 3.75]}}, "r²SCAN": {"distance_along_it_angstrom": [0.0, 1.24, 2.53, 3.77, 4.73, 5.95, 7.01], "uncorrected_energy_eV": [0.0, 0.06, 0.1, 0.06, 0.74, 0.2, -0.04], "lengths_angstrom": {"As9–H219": [3.04, 2.53, 2.36, 2.43, 1.7, 1.53, 1.51], "As12–H218": [4.03, 3.39, 2.6, 2.39, 1.64, 1.5, 1.5], "H218–H219": [0.75, 0.75, 0.75, 0.75, 1.31, 2.85, 3.73]}}}, "hydrogen's_vibrations_in_r²SCAN": {"moving_atoms_with_all_others_held": ["H218", "H219"], "harmonic_modes_per_cm": {"start": [307, 331, 405, 455, 469, 4306], "top": ["1084i", 479, 763, 868, 1033, 1496], "end": [511, 553, 569, 573, 2152, 2239], "H₂ in the gas": [4437]}, "zero_point_energy_to_add_eV": {"barrier": {"H": -0.101, "D": -0.072}, "reverse_barrier": {"H": -0.121, "D": -0.086}, "reaction_energy": {"H": 0.02, "D": 0.014}}}, "electrons_in_HSE06": {"gap of GaAs, eV": 1.25, "start": {"iao_charges": {"H218": 0.01, "H219": 0.02, "As12": -0.24}, "hirshfeld_spins": {"As9": 0.64}, "localised orbitals over the valence edge of GaAs": [{"eV": 0.7, "spin": "down", "filling": 0.0, "largest_shares": {"As9": 0.51}}]}, "top": {"iao_charges": {"H218": 0.01, "H219": -0.04, "As12": -0.08}, "hirshfeld_spins": {"As9": 0.17, "As12": 0.14, "Ga8": 0.14, "H219": 0.09}, "localised orbitals over the valence edge of GaAs": [{"eV": 0.7, "spin": "up", "filling": 1.0, "largest_shares": {"As9": 0.14, "Ga8": 0.13, "As12": 0.11, "H219": 0.1}}, {"eV": 1.46, "spin": "down", "filling": 0.0, "largest_shares": {"Ga8": 0.13, "As9": 0.12, "As12": 0.1, "H219": 0.08}}]}, "end": {"iao_charges": {"H218": 0.04, "H219": 0.0, "As12": -0.04}, "hirshfeld_spins": {"Ga8": 0.27, "Hf187": 0.14, "As20": 0.11, "As7": 0.08}, "localised orbitals over the valence edge of GaAs": [{"eV": 0.82, "spin": "up", "filling": 1.0, "largest_shares": {"Ga8": 0.25, "As20": 0.12, "Hf187": 0.09, "As7": 0.08}}]}}, "ends_in_HSE06": {"start": [{"atom": "H218", "bonds_angstrom": {"H219": 0.748}}, {"atom": "H219", "bonds_angstrom": {"H218": 0.748}}, {"atom": "As12", "bonds_angstrom": {"Ga10": 2.399, "Ga11": 2.431, "Ga21": 2.472}, "bond_angles_degrees": [96.1, 101.6, 104.0]}], "end": [{"atom": "H218", "bonds_angstrom": {"As12": 1.498}}, {"atom": "H219", "bonds_angstrom": {"As9": 1.513}}, {"atom": "As12", "bonds_angstrom": {"H218": 1.498, "Ga10": 2.438, "Ga11": 2.465, "Ga21": 2.474}, "bond_angles_degrees": [103.1, 105.4, 107.6, 108.0, 114.4, 117.1]}]}, "near_atoms_in_HSE06_angstrom": {"start": {"H219": [-1.68, 1.6, -0.05], "H218": [-1.4, 0.92, 0.13], "As9": [1.18, 1.53, 0.98], "As12": [0.89, -2.33, 0.68], "Ga10": [2.51, -0.6, 1.05], "O138": [-0.68, -0.64, -2.69], "O105": [-2.81, -0.97, -0.68], "Ga19": [-0.47, 1.55, 2.89], "O153": [-1.65, 1.71, -2.56], "As16": [-1.91, -0.47, 2.88], "Hf200": [-2.81, 0.08, -2.45], "Hf113": [0.03, 1.01, -3.62], "Ga4": [-3.57, -0.51, 1.08], "Ga21": [-0.39, -2.42, 2.8], "O186": [1.67, 1.9, -2.93], "O108": [3.84, -0.85, -0.37], "O161": [-0.69, -3.67, -1.46], "Hf198": [-0.41, -2.6, -3.05], "H104": [-2.37, 3.51, -0.18], "Ga8": [2.02, 3.8, 0.64], "O132": [-0.32, 4.28, -1.98], "Ga2": [-3.45, 3.45, 0.97], "As14": [-1.96, 3.51, 2.94], "Ga11": [2.21, -4.33, 1.11], "As3": [-4.98, 1.47, 0.8], "O109": [3.54, -4.48, -0.44], "Hf170": [-0.43, -5.58, -1.81]}, "top, those over 0.1 Å from the start": {"H219": [0.0, 0.0, 0.0], "H218": [0.09, -1.28, 0.06], "As9": [0.85, 1.34, 0.64], "As12": [1.0, -2.29, 0.99], "Ga10": [2.54, -0.42, 1.1], "Ga19": [-0.45, 1.51, 2.79], "Ga21": [-0.49, -2.41, 2.95], "O161": [-0.52, -3.62, -1.42], "H104": [-2.33, 3.38, -0.2], "Ga8": [1.95, 3.66, 0.57], "Ga11": [2.21, -4.47, 1.07]}, "end, those over 0.1 Å from the start": {"H219": [0.25, 1.4, -0.26], "H218": [0.21, -2.34, -0.05], "As9": [1.18, 1.68, 0.9], "As12": [1.09, -2.34, 1.16], "Ga10": [2.55, -0.39, 1.03], "Ga21": [-0.52, -2.42, 3.03], "O161": [-0.54, -3.62, -1.45], "H104": [-2.33, 3.35, -0.19], "Ga8": [2.37, 3.94, 0.62], "Ga11": [2.28, -4.5, 1.11]}}, "run_times": ["r²SCAN relaxation in our DFT code (217 atoms): 143 s on 16 vCPUs (AMD EPYC).", "r²SCAN single point with a search for lower states in our DFT code, 5 runs (216 to 218 atoms): 267 to 605 s each on 32 vCPUs (Intel Xeon).", "sketches of the reaction's routes from a model of springs: 7 s on 2 vCPUs (AMD EPYC).", "searches for saddles and their ends with a learned potential, and not DFT (218 atoms): 22 s on one shared H100.", "r²SCAN single point in our DFT code, 2 runs (218 atoms): 91 to 116 s each on 32 vCPUs (AMD EPYC, Intel Xeon).", "r²SCAN relaxation of a reaction's end in our DFT code, 3 runs (216 to 218 atoms): 173 to 227 s each on 32 vCPUs (Intel Xeon).", "search of the reaction's routes with the learned potential PET-MAD (218 atoms): 560 s on 16 vCPUs (Intel Xeon).", "r²SCAN elastic band in our DFT code (218 atoms): 2,405 s on 32 vCPUs (AMD EPYC).", "HSE06 relaxation in our DFT code (217 atoms): 416 s on 32 vCPUs (AMD EPYC).", "HSE06 single point with a search for lower states in our DFT code (217 atoms): 73 s on one H100.", "HSE06 relaxation of a reaction's end in our DFT code, 3 runs (216 to 218 atoms): 27 to 37 s each on one H200.", "HSE06 elastic band in our DFT code (218 atoms): 436 s on one H200.", "HSE06 single point with a search for lower states in our DFT code, 4 runs (216 to 218 atoms): 58 to 75 s each on one H200.", "HISS single point with a search for lower states in our DFT code, 5 runs (216 to 218 atoms): 77 to 100 s each on one H200.", "RPBE single point with a search for lower states in our DFT code, 5 runs (216 to 218 atoms): 167 to 599 s each on 32 vCPUs (AMD EPYC, Intel Xeon).", "r²SCAN+rVV10 single point with a search for lower states in our DFT code, 5 runs (216 to 218 atoms): 181 to 445 s each on 32 vCPUs (AMD EPYC, Intel Xeon).", "LC-ωPBE single point with a search for lower states in our DFT code, 5 runs (216 to 218 atoms): 142 to 203 s each on one H200.", "r²SCAN displacements of hydrogen in our DFT code, 3 runs (218 atoms): 556 to 1,185 s each on 32 vCPUs (AMD EPYC, Intel Xeon)."]}